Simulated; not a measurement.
{"formula": "Sr2BiRuO6", "space_group": "P2_1/c", "property": "refractive index and optical absorption", "method": {"name": "r²SCAN by independent particles, moved to HSE06's gap, without excitons, local fields, phonons or spin–orbit coupling", "program": "dft", "known_error": "We have no test on magnets, and in our tests on 54 other crystals with direct gaps over 1.2 eV, it missed the refractive index measured below the gap by 3% on average."}, "notes": ["Spin–orbit coupling, which is left out, may change the gap and this spectrum.", "The onsets share the error of HSE06's gap. In our one test on a magnet of a 4d or 5d metal HSE06's gap was about 2 eV wider than the measured one, and in 44 magnetic insulators of 3d metals it missed by 0.7 eV on average.", "Coordinates of k are in the reciprocal axes of the conventional cell.", "The remaining notes are on the crystal's structure and ground state.", "With spin–orbit coupling a gap in r²SCAN is usually too narrow, so it needn't be nearer the real one than the gap without.", "The magnetic orders were compared without spin–orbit coupling, which is strong on Ru, and can change which is lowest.", "r²SCAN can choose the wrong magnetic order, or give one to a crystal that really has none."], "caution": "The crystal's structure or ground state is in some doubt; see the notes after the results.", "values": {"refractive_index_at_long_wavelengths": 2.74, "electronic_permittivity": 7.53, "refractive_index_at_589_nm": 2.58, "refractive_index_at_589_nm_by_polarisation": {"at 59° from c": 2.47, "at 25° from a": 2.6, "along b": 2.68}, "birefringence_at_long_wavelengths": 0.028, "birefringence_at_589_nm": 0.21, "abbe_number": null, "onset_of_direct_absorption_at_1_per_μm_eV": 1.42, "onset_above_band_gap_eV": 0.08, "onset_of_direct_absorption_at_10_per_μm_eV": 1.72, "direct_absorption_at_589_nm_per_μm": 24, "efficiency_of_an_ideal_solar_cell_0.5_μm_thick_by_direct_absorption_percent": 31.0}, "structure": {"cell": {"a": 5.797, "b": 5.945, "c": 10.06, "beta": 124.72}, "sites": [["Sr", "4e", 0.2617, 0.0471, 0.7498], ["Bi", "2a", 0, 0, 0], ["Ru", "2d", 0.5, 0, 0.5], ["O", "4e", 0.1831, 0.0313, 0.272], ["O", "4e", 0.2699, 0.6868, 0.0436], ["O", "4e", 0.369, 0.2277, 0.051]], "relaxed_in": "r²SCAN", "starting_structure": "a calculated one from the Alexandria database"}, "ground_state": {"method": "r²SCAN", "program": "dft", "energy_above_hull_meV_per_atom": 23, "magnetic_order": "antiferromagnetic"}, "notes_on_the_results": {"notes": ["Every transition is moved up by 0.60 eV, which makes the least direct gap 1.37 eV, as in HSE06. The band gap in HSE06 is 1.34 eV, and without phonons nothing is absorbed between the two.", "The transition across r²SCAN's least direct gap, at the zone-boundary point k = (0, 0.5, 0.5), is weak: its Kane energy 2|p|²/m is 0.69 eV, as a mean over polarisations. The first transition at that point whose mean Kane energy is 1 eV or more lies 1.41 eV higher.", "The polarisations' onsets lie close together: their spread, from where one reaches 1 per μm to where all do, is 0.03 eV.", "Up to 8 eV, the mean ε₂, smoothed, has peaks of 6.4 at 2.0 eV, 9.2 at 3.8 eV and 5.3 at 5.6 eV.", "Light of 589 nm lies above the direct gap, so the index there is the real part of a complex one, which we haven't tested and which can change fast with the wavelength. The mean index doesn't rise from 656 nm to 486, where it is 3.25 and 2.63, so it has no Abbe number.", "Sunlight (AM1.5G) offers 35.0 mA/cm² above the band gap of 1.34 eV, of which a film 500 nm thick on a mirror, with no reflection at its front, absorbs 32.3. With only the radiative loss of a perfect absorber with that gap, a film's efficiency would be 31.0%.", "In a magnet one shift for all transitions is crude, and those within an ion's own shell, which colour many such crystals, are missing. With Bi, spin–orbit coupling could lower the edge by anything from almost nothing to about 1.2 eV, depending on which states form it. If p, d or f levels of Bi form a band edge, spin–orbit coupling mixes them, which can brighten a weak or forbidden transition, though not one that parity forbids.", "The remaining notes are on the crystal's structure and ground state.", "Without a U, the gap in r²SCAN of a compound with moments on an open d shell can be several times too narrow."]}, "run_times": {"this_property": ["HSE06 single point with band energies (20 atoms, 24 k-points, bands at 6 k-points, spin-polarised): 85 s on 16 vCPUs (AMD EPYC).", "r²SCAN single point with independent-particle optics, 2 runs (20 atoms, 150 k-points, spin-polarised): 98 s (1 k-point for the optics, 57 empty bands) and 18 min (91 empty bands) on 16 vCPUs.", "Together these used 5.7 vCPU-hours."]}}